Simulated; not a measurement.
{"formula": "MgAl2O4", "space_group": "R3m", "property": "Bader charges", "method": {"name": "r²SCAN, with Bader's analysis of the density", "program": "our DFT code", "known_error": "In our tests on over 100 crystals, our DFT code's and VASP's mean charges of an element differed by 0.01 e in the median, and by about 0.3 e at most, in perchlorates, where our DFT code's match a calculation with all the electrons."}, "notes": ["A Bader charge is not an oxidation state: in a salt it's usually smaller, and in an alloy it also counts how the atoms share the space.", "Our own script averages the atoms' charges, and gives any maximum of the density on a bond between two like atoms of a non-metal or metalloid to those atoms.", "The remaining notes are on the crystal's structure and ground state.", "The gap in r²SCAN is typically 20 to 30% too narrow, by our tests."], "values": {"mean_charges_e": {"Mg": 1.74, "Al": 2.58, "O": -1.73}, "mean_basin_volumes_Å3": {"Mg": 4.8, "Al": 3.3, "O": 13.6}}, "structure": {"cell": {"a": 5.708, "c": 56.065}, "sites": [["Mg", "3a", 0, 0, 0], ["Mg", "3a", 0, 0, 0.0602], ["Mg", "3a", 0, 0, 0.1548], ["Mg", "3a", 0, 0, 0.2488], ["Mg", "3a", 0, 0, 0.3111], ["Mg", "3a", 0, 0, 0.4042], ["Mg", "3a", 0, 0, 0.5617], ["Mg", "3a", 0, 0, 0.8105], ["Al", "3a", 0, 0, 0.4993], ["Al", "3a", 0, 0, 0.6555], ["Al", "3a", 0, 0, 0.7501], ["Al", "3a", 0, 0, 0.9058], ["Al", "9b", 0.1622, 0.8378, 0.1135], ["Al", "9b", 0.1639, 0.8361, 0.3633], ["Al", "9b", 0.1642, 0.8358, 0.8638], ["Al", "9b", 0.1664, 0.8336, 0.6139], ["O", "3a", 0, 0, 0.0952], ["O", "3a", 0, 0, 0.2133], ["O", "3a", 0, 0, 0.3451], ["O", "3a", 0, 0, 0.4665], ["O", "3a", 0, 0, 0.5961], ["O", "3a", 0, 0, 0.7175], ["O", "3a", 0, 0, 0.846], ["O", "3a", 0, 0, 0.9646], ["O", "9b", 0.1459, 0.8541, 0.6772], ["O", "9b", 0.1489, 0.8511, 0.9272], ["O", "9b", 0.1599, 0.8401, 0.428], ["O", "9b", 0.1635, 0.8365, 0.178], ["O", "9b", 0.1794, 0.8206, 0.0478], ["O", "9b", 0.1805, 0.8195, 0.7985], ["O", "9b", 0.1848, 0.8152, 0.2998], ["O", "9b", 0.1856, 0.8144, 0.5502]], "relaxed_in": "r²SCAN", "starting_structure": "a calculated one from the Materials Project"}, "ground_state": {"method": "r²SCAN", "program": "our DFT code", "energy_above_hull_meV_per_atom": 19, "magnetic_order": "none"}, "notes_on_the_results": {"notes": ["The remaining notes are on the crystal's structure and ground state.", "The crystal lies 19 meV per atom above another structure of this formula, a measured one (COD 9005807) in space group Fd-3m."]}, "run_times": {"this_property": ["Our DFT code, r²SCAN single point with Bader charges (56 atoms, 100 k-points): 26 s on 16 vCPUs (AMD EPYC)."]}}